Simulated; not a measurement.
{"formula": "LiCoGeO4", "space_group": "Imma", "property": "Bader charges", "method": {"name": "r²SCAN+U (U = 2.3 eV on Co), with Bader's analysis of the density", "program": "our DFT code", "known_error": "In our tests on over 100 crystals, our DFT code's and VASP's mean charges of an element differed by 0.01 e in the median, and by about 0.3 e at most, in perchlorates, where our DFT code's match a calculation with all the electrons."}, "notes": ["Sites are numbered by element in the order of the structure's list, and are given only where an element's atoms differ by 0.05 e or more.", "A Bader charge is not an oxidation state: in a salt it's usually smaller, and in an alloy it also counts how the atoms share the space.", "Our own script averages the atoms' charges, and gives any maximum of the density on a bond between two like atoms of a non-metal or metalloid to those atoms.", "The remaining notes are on the crystal's structure and ground state.", "In a compound of low-spin Fe, Co or Ni without moments, the gap in r²SCAN+U can be too wide as well as too narrow."], "structure": {"cell": {"a": 5.694, "b": 5.714, "c": 8.015}, "sites": [["Li", "4e", 0, 0.25, 0.6271], ["Co", "4c", 0.25, 0.25, 0.25], ["Ge", "4a", 0, 0, 0], ["O", "8h", 0, 0.0259, 0.2332], ["O", "8i", 0.2246, 0.25, 0.0104]], "relaxed_in": "r²SCAN+U (U = 2.3 eV on Co)", "starting_structure": "a guess, made by putting other elements into another crystal's structure, and relaxing or resizing it with learned potentials"}, "values": {"mean_charges_e": {"Li": 0.9, "Co": 1.5, "Ge": 2.49, "O": -1.22}, "charges_of_unlike_sites_e": {"O1": -1.18, "O2": -1.26}, "mean_basin_volumes_Å3": {"Li": 3.0, "Co": 7.3, "Ge": 6.2, "O": 12.2}}, "ground_state": {"method": "r²SCAN+U", "program": "our DFT code", "energy_above_hull_meV_per_atom": 0, "magnetic_order": "none"}, "run_times": {"this_property": ["Our DFT code, r²SCAN+U single point with Bader charges (14 atoms, 300 k-points): 52 s on 4 vCPUs (Intel Xeon)."]}}